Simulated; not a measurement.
{"formula": "Rb3ReH8", "space_group": "I-42m", "property": "spin–orbit splittings at the band edges", "method": {"name": "r²SCAN with spin–orbit coupling", "program": "dft", "known_error": "In our tests on 11 semiconductors with no atom heavier than tellurium, r²SCAN's split-off energies were typically 5% under the measured ones (in Carrier and Wei, arXiv:cond-mat/0403409), while its gaps are usually too narrow, and its spin splittings have had only one test against measurement (Sakano et al., arXiv:1205.3005)."}, "notes": ["The bands, and so the gap, were made self-consistent with spin–orbit coupling, with no atom moved.", "The remaining notes are on the crystal's structure and ground state.", "The gap in r²SCAN is typically 20 to 30% too narrow, by our tests."], "values": {"r²SCAN_gap_without_the_coupling_eV": 2.56, "r²SCAN_gap_with_the_coupling_eV": 2.56, "valence_top_at": "Γ", "conduction_bottom_at": "Γ", "valence_spin_splitting_meV": 2, "valence_spin_splitting_coefficient_α_eV_Å": "under 0.05", "conduction_spin_splitting_meV": 0, "conduction_spin_splitting_coefficient_α_eV_Å": "under 0.05"}, "structure": {"cell": {"a": 6.55, "c": 8.279}, "sites": [["Rb", "2a", 0, 0, 0], ["Rb", "4d", 0, 0.5, 0.25], ["Re", "2b", 0, 0, 0.5], ["H", "8i", 0.1048, 0.1048, 0.3316], ["H", "8i", 0.1819, 0.1819, 0.5527]], "relaxed_in": "r²SCAN", "starting_structure": "a calculated one from the Alexandria database"}, "ground_state": {"method": "r²SCAN", "program": "dft", "energy_above_hull_meV_per_atom": 0, "magnetic_order": "none"}, "notes_on_the_results": {"notes": ["Without the coupling, neither edge is a threefold level that lies clear of the other bands, so no split-off energy is given.", "Spins at the valence edge: the band's two branches lie 2.1 meV apart. The edge lies 0.113 Å⁻¹ from Γ, where time reversal makes them meet, and under 1 meV higher than the band there. Near Γ they have no splitting that is linear in k, or one with a coefficient under 0.05 eV Å. The fit gives about 0.009, which is too small to be resolved here.", "Spins at the conduction edge: the band's two branches lie within 1 meV of each other. Near Γ they have no splitting that is linear in k, or one with a coefficient under 0.05 eV Å. The fit gives about 0.020, which is too small to be resolved here."]}, "run_times": {"this_property": ["r²SCAN+SOC single point with band energies (12 atoms, 75 k-points, with a search for the band edges over many further k-points): 12 s on 16 vCPUs (AMD EPYC)."]}}